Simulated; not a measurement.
{"formula": "Eu4LuSn3S12", "space_group": "Pmc2_1", "property": "a calculation that gave no result", "of": {"calculation": "small strains"}, "method": {"name": "small strains, for the crystal as relaxed in r²SCAN", "program": "The DFT code for the ground state"}, "notes": ["The remaining notes are on the crystal's structure and ground state.", "r²SCAN can make the volume of a compound of divalent Eu 5% too small.", "r²SCAN can choose the wrong magnetic order in a metal."], "caution": "The crystal's structure or ground state is in some doubt; see the notes after the results.", "structure": {"cell": {"a": 3.929, "b": 20.179, "c": 11.44}, "sites": [["Eu", "2a", 0, 0.086, 0], ["Eu", "2a", 0, 0.2581, 0.2242], ["Eu", "2a", 0, 0.3787, 0.5895], ["Eu", "2a", 0, 0.4139, 0.9647], ["Lu", "2a", 0, 0.103, 0.6391], ["Sn", "2b", 0.5, 0.0868, 0.3323], ["Sn", "2b", 0.5, 0.2471, 0.8139], ["Sn", "2b", 0.5, 0.4225, 0.3028], ["S", "2a", 0, 0.0135, 0.2603], ["S", "2a", 0, 0.1569, 0.4162], ["S", "2a", 0, 0.238, 0.662], ["S", "2a", 0, 0.2462, 0.9608], ["S", "2a", 0, 0.4884, 0.239], ["S", "2b", 0.5, 0.0288, 0.5302], ["S", "2b", 0.5, 0.1205, 0.8061], ["S", "2b", 0.5, 0.1553, 0.1504], ["S", "2b", 0.5, 0.317, 0.4107], ["S", "2b", 0.5, 0.3517, 0.1224], ["S", "2b", 0.5, 0.3704, 0.7844], ["S", "2b", 0.5, 0.4776, 0.4999]], "relaxed_in": "r²SCAN", "starting_structure": "a calculated one from the Materials Project"}, "ground_state": {"method": "r²SCAN", "program": "dft", "energy_above_hull_meV_per_atom": 0, "magnetic_order": "ferrimagnetic", "kind_of_order_is_decided_in_this_method": false}, "notes_on_the_results": {"notes": ["A strained cell's electrons did not reach self-consistency.", "The remaining notes are on the crystal's structure and ground state.", "The magnetic order is undecided, since the lowest states are too close to rank with confidence.", "r²SCAN puts europium's filled 4f states too high, which often closes a gap, and then makes its magnetic order unreliable. In that functional the crystal's electrons nearly fill whole bands, so the real one may well be a semiconductor.", "Spin–orbit coupling takes the ground state's density of states at the Fermi level from 0.81 to 1.45 per eV per atom. So large a change may come from a sharp peak, and is then unreliable."]}, "run_times": {"this_calculation": ["r²SCAN relaxation in a fixed cell for the elastic constants, 2 runs (40 atoms, 195 k-points, spin-polarised): 11 min (7 steps) and 23 min (8 steps) on 16 vCPUs.", "r²SCAN relaxation in a fixed cell for the elastic constants, with its SCF unconverged, 4 runs (40 atoms, 195 k-points, spin-polarised): 61 to 82 min each on 16 vCPUs, summing to 4.6 h.", "Together these used 83 vCPU-hours."]}}